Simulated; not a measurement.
{"formula": "Sc2GaAlC", "space_group": "P4/mmm", "property": "plasma frequency and Fermi velocity", "method": {"name": "r²SCAN", "program": "The DFT code and BoltzTraP2 26.3.1", "known_error": "In our tests on 28 metals, its plasma frequencies missed the measured ones by 13% in the median and were mostly too high, most of all in the magnets Fe and FeSn, at 1.7 and 2.6 times the measured."}, "notes": ["BoltzTraP2 interpolated the bands from 245 irreducible k-points. The sums over the Fermi surface are at 300 K, without spin–orbit coupling. The plasma frequency is Drude's, unscreened. All electrons are taken to have one mean free path λ, which isn't calculated. Correlations that make electrons heavier are left out."], "structure": {"cell": {"a": 4.525, "c": 3.913}, "sites": [["Sc", "2e", 0, 0.5, 0.5], ["Ga", "1a", 0, 0, 0], ["Al", "1c", 0.5, 0.5, 0], ["C", "1d", 0.5, 0.5, 0.5]], "relaxed_in": "r²SCAN", "starting_structure": "a calculated one from the Alexandria database"}, "values": {"plasma_frequency_eV": 2.29, "rms_fermi_velocity_1e5_m_per_s": 5.22, "resistivity_times_mean_free_path_1e-16_ohm_m2": 51.5, "lowest_plasma_frequency_eV": 2.27, "highest_plasma_frequency_eV": 2.31, "resistivity_times_mean_free_path_along_best_axis_1e-16_ohm_m2": 48.3, "resistivity_times_mean_free_path_along_worst_axis_1e-16_ohm_m2": 53.2}, "ground_state": {"method": "r²SCAN", "program": "dft", "energy_above_hull_meV_per_atom": 43, "magnetic_order": "none"}, "notes_on_the_results": {"notes": ["The plasma frequency is 2.31 eV in the ab plane and 2.27 along c, with a root mean square of 2.29. On their own k-mesh, these sums have 0.12 states per eV and atom at the Fermi level.", "The resistivity times λ is 53.2 × 10⁻¹⁶ Ω m² in the ab plane and 48.3 along c, with a harmonic mean of 51.5."]}, "run_times": {"this_property": ["r²SCAN single point with band energies, 3 runs (5 atoms, 504 k-points): from 7 s (bands at 100 k-points) to 12 s (bands at 320 k-points) on 4 vCPUs (AMD EPYC), summing to 28 s.", "BoltzTraP2, band interpolation and Boltzmann transport, 2 runs (5 atoms): 5 s (3 bands, 100 irreducible k-points) and 6 s (4 bands, 245 irreducible k-points) on 4 vCPUs (AMD EPYC).", "Together these used 2.6 vCPU-minutes."]}}